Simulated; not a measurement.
{"formula": "Y6SnSe2S3", "space_group": "C2/m", "property": "Bader charges", "method": {"name": "r²SCAN, with Bader's analysis of the density", "program": "our DFT code", "known_error": "In our tests on over 100 crystals, our DFT code's and VASP's mean charges of an element differed by 0.01 e in the median, and by about 0.3 e at most, in perchlorates, where our DFT code's match a calculation with all the electrons."}, "notes": ["Sites are numbered by element in the order of the structure's list, and are given only where an element's atoms differ by 0.05 e or more.", "A Bader charge is not an oxidation state: in a salt it's usually smaller, and in an alloy it also counts how the atoms share the space.", "Our own script averages the atoms' charges, and gives any maximum of the density on a bond between two like atoms of a non-metal or metalloid to those atoms.", "Electrons between the atoms, as in an electride, count as an atom's unless the density has a maximum there.", "The values leave out spin–orbit coupling."], "values": {"mean_charges_e": {"Y": 1.71, "Sn": -1.94, "Se": -1.55, "S": -1.75}, "charges_of_unlike_sites_e": {"Y1": 1.76, "Y2": 1.71, "Y3": 1.67}, "mean_basin_volumes_Å3": {"Y": 16.0, "Sn": 38.2, "Se": 32.1, "S": 28.0}}, "structure": {"cell": {"a": 17.712, "b": 4.03, "c": 8.15, "beta": 103.65}, "sites": [["Y", "4i", 0.1611, 0, 0.5941], ["Y", "4i", 0.1715, 0, 0.0704], ["Y", "4i", 0.4969, 0, 0.2646], ["Sn", "2a", 0, 0, 0], ["Se", "4i", 0.3301, 0, 0.6624], ["S", "2c", 0, 0, 0.5], ["S", "4i", 0.3328, 0, 0.1702]], "relaxed_in": "r²SCAN", "starting_structure": "a calculated one from the Alexandria database"}, "ground_state": {"method": "r²SCAN", "program": "our DFT code", "energy_above_hull_meV_per_atom": 38, "magnetic_order": "none"}, "run_times": {"this_property": ["Our DFT code, r²SCAN single point with Bader charges (12 atoms, 288 k-points): 14 s on 16 vCPUs (AMD EPYC)."]}}